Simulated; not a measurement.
{"series": "AlN with 8 X on cation sites and 8 Y on cation sites, in a cell of 48 formula units, stress-free", "what_changes": "the element X", "about": "These values are gathered from the members' own records, and the series may have further members that aren't given here. A pair of members is compared in the methods that have both. The methods disagree on it if two put it in opposite orders, each by more than any stated margin, and it's otherwise too close to tell if one is within that margin. Signs are counted likewise. A percentage is null where the mean size is within the margin. Agreement between methods doesn't show that they're right.", "quantities": [{"quantity": "the rock salt phase's energy over the wurtzite phase's, in meV per formula unit", "methods_and_checks": ["DFT, from structures that the learned potential PET-MAD proposed. Each semilocal functional has its own relaxations, and any other method is a single point on those of r²SCAN+rVV10. Rock salt's cations are always quasi-random. The nearest checks against measurements follow, for r²SCAN+rVV10. The dopant's share past which rock salt is lower than wurtzite, against where it first appears in films: 33% off on 4 values (mark 25%). This missed our marks. It's 49% against 35 to 40% in AlScN, 37% against 58% in ZnMgO, and 19% against 30% in AlCrN."], "members": [{"member": "B", "note": "No value, as the rock salt phase distorted past our own limit of 0.40 Å rms."}, {"member": "In", "r²SCAN+rVV10": 377.4, "r²SCAN": 418.6, "PBEsol": 303.3, "LDA": 299.0, "HSE06": 394.9}, {"member": "Ga", "r²SCAN+rVV10": 394.4, "r²SCAN": 437.7, "PBEsol": 305.6, "LDA": 301.7, "HSE06": 402.3}], "agreement": {"margin": 2.0, "all methods": {"on_each_member's_sign": {"agree": 2, "disagree": 0}, "on_each_pair's_order": {"agree": 1, "disagree": 0}}, "r²SCAN against r²SCAN+rVV10": {"on_each_member's_sign": {"agree": 2, "disagree": 0}, "on_each_pair's_order": {"agree": 1, "disagree": 0}, "mean_difference": 42.3, "mean_absolute_difference_as_percent_of_the_mean_size": 10.9, "mean_absolute_difference_in_changes_between_members_as_percent_of_their_mean_size": 12.4}, "PBEsol against r²SCAN+rVV10": {"on_each_member's_sign": {"agree": 2, "disagree": 0}, "on_each_pair's_order": {"agree": 1, "disagree": 0}, "mean_difference": -81.4, "mean_absolute_difference_as_percent_of_the_mean_size": 21.1, "mean_absolute_difference_in_changes_between_members_as_percent_of_their_mean_size": 86.5}, "LDA against r²SCAN+rVV10": {"on_each_member's_sign": {"agree": 2, "disagree": 0}, "on_each_pair's_order": {"agree": 1, "disagree": 0}, "mean_difference": -85.5, "mean_absolute_difference_as_percent_of_the_mean_size": 22.2, "mean_absolute_difference_in_changes_between_members_as_percent_of_their_mean_size": 84.1}, "HSE06 against r²SCAN+rVV10": {"on_each_member's_sign": {"agree": 2, "disagree": 0}, "on_each_pair's_order": {"agree": 1, "disagree": 0}, "mean_difference": 12.7, "mean_absolute_difference_as_percent_of_the_mean_size": 3.3, "mean_absolute_difference_in_changes_between_members_as_percent_of_their_mean_size": 56.5}}}, {"quantity": "the wurtzite phase's gap, in eV", "methods_and_checks": ["DFT, from structures that the learned potential PET-MAD proposed. Each semilocal functional has its own relaxations, and any other method is a single point on those of r²SCAN+rVV10. The gap counts a defect's level. The nearest checks against measurements follow. The HSE06 gap, against AlScN, AlBN, AlYN and ZnMgO films: 12% off on 13 values (mark 10%); the changes are 39% off; 7 of 8 go the right way. This missed our marks."], "members": [{"member": "B", "r²SCAN+rVV10": 2.74, "r²SCAN": 2.72, "PBEsol": 2.28, "LDA": 2.33, "HSE06": 3.48}, {"member": "In", "r²SCAN+rVV10": 2.66, "r²SCAN": 2.68, "PBEsol": 2.18, "LDA": 2.33, "HSE06": 3.44}, {"member": "Ga", "r²SCAN+rVV10": 3.34, "r²SCAN": 3.36, "PBEsol": 2.77, "LDA": 2.95, "HSE06": 4.14}], "agreement": {"margin": 0.03, "all methods": {"on_each_member's_sign": {"agree": 3, "disagree": 0}, "on_each_pair's_order": {"agree": 2, "disagree": 0, "too_close_to_tell": 1}}, "r²SCAN against r²SCAN+rVV10": {"on_each_member's_sign": {"agree": 3, "disagree": 0}, "on_each_pair's_order": {"agree": 3, "disagree": 0}, "mean_difference": 0.00667, "mean_absolute_difference_as_percent_of_the_mean_size": 0.7, "mean_absolute_difference_in_changes_between_members_as_percent_of_their_mean_size": 5.9}, "PBEsol against r²SCAN+rVV10": {"on_each_member's_sign": {"agree": 3, "disagree": 0}, "on_each_pair's_order": {"agree": 3, "disagree": 0}, "mean_difference": -0.503, "mean_absolute_difference_as_percent_of_the_mean_size": 17.3, "mean_absolute_difference_in_changes_between_members_as_percent_of_their_mean_size": 16.2}, "LDA against r²SCAN+rVV10": {"on_each_member's_sign": {"agree": 3, "disagree": 0}, "on_each_pair's_order": {"agree": 2, "disagree": 0, "too_close_to_tell": 1}, "mean_difference": -0.377, "mean_absolute_difference_as_percent_of_the_mean_size": 12.9, "mean_absolute_difference_in_changes_between_members_as_percent_of_their_mean_size": 11.8}, "HSE06 against r²SCAN+rVV10": {"on_each_member's_sign": {"agree": 3, "disagree": 0}, "on_each_pair's_order": {"agree": 3, "disagree": 0}, "mean_difference": 0.773, "mean_absolute_difference_as_percent_of_the_mean_size": 26.5, "mean_absolute_difference_in_changes_between_members_as_percent_of_their_mean_size": 8.8}}}, {"quantity": "the barrier to uniform reversal by the layered hexagonal structure, in meV per formula unit", "methods_and_checks": ["DFT, from structures that the learned potential PET-MAD proposed. Each semilocal functional has its own relaxations, and any other method is a single point on those of r²SCAN+rVV10. A barrier is its top over the starting state, so it leaves out the larger climb from any lower structure on the way. Barriers have no measured values. The nearest checks against measurements follow, for r²SCAN+rVV10. The steepest slope of a uniform reversal's energy against its polarisation, in stress-free cells, against alloy films' coercive fields: 4.0 times as large on 9 values (mark 50%). This missed our marks. In clamped AlScN it's 6 times. Films switch by nuclei and moving walls. That slope's relative changes, against those of coercive fields: the changes are 39% off; 12 of 14 go the right way. This met our marks."], "members": [{"member": "B", "note": "No value, as the reversed state had 1 of its 24 columns turn back."}, {"member": "In", "r²SCAN+rVV10": 259.3, "r²SCAN": 267.7, "PBEsol": 221.0, "LDA": 223.9, "HSE06": 257.6}, {"member": "Ga", "r²SCAN+rVV10": 261.8, "r²SCAN": 270.3, "PBEsol": 220.0, "LDA": 223.5, "HSE06": 257.0}], "agreement": {"margin": 2.0, "all methods": {"on_each_member's_sign": {"agree": 2, "disagree": 0}, "on_each_pair's_order": {"agree": 0, "disagree": 0, "too_close_to_tell": 1}}, "r²SCAN against r²SCAN+rVV10": {"on_each_member's_sign": {"agree": 2, "disagree": 0}, "on_each_pair's_order": {"agree": 1, "disagree": 0}, "mean_difference": 8.45, "mean_absolute_difference_as_percent_of_the_mean_size": 3.2, "mean_absolute_difference_in_changes_between_members_as_percent_of_their_mean_size": 4.0}, "PBEsol against r²SCAN+rVV10": {"on_each_member's_sign": {"agree": 2, "disagree": 0}, "on_each_pair's_order": {"agree": 0, "disagree": 0, "too_close_to_tell": 1}, "mean_difference": -40.1, "mean_absolute_difference_as_percent_of_the_mean_size": 15.4, "mean_absolute_difference_in_changes_between_members_as_percent_of_their_mean_size": 140.0}, "LDA against r²SCAN+rVV10": {"on_each_member's_sign": {"agree": 2, "disagree": 0}, "on_each_pair's_order": {"agree": 0, "disagree": 0, "too_close_to_tell": 1}, "mean_difference": -36.9, "mean_absolute_difference_as_percent_of_the_mean_size": 14.1, "mean_absolute_difference_in_changes_between_members_as_percent_of_their_mean_size": 116.0}, "HSE06 against r²SCAN+rVV10": {"on_each_member's_sign": {"agree": 2, "disagree": 0}, "on_each_pair's_order": {"agree": 0, "disagree": 0, "too_close_to_tell": 1}, "mean_difference": -3.25, "mean_absolute_difference_as_percent_of_the_mean_size": 1.2, "mean_absolute_difference_in_changes_between_members_as_percent_of_their_mean_size": 124.0}}}, {"quantity": "the barrier on the lowest free path found, in meV per formula unit", "methods_and_checks": ["DFT, from structures that the learned potential PET-MAD proposed. Each semilocal functional has its own relaxations, and any other method is a single point on those of r²SCAN+rVV10. A barrier is its top over the starting state, so it leaves out the larger climb from any lower structure on the way. On a free path the rows of atoms needn't reverse in step, so its barrier depends on the cell's size. The main method is r²SCAN+rVV10. The other methods have only the saddle that is highest in the main one. Barriers have no measured values. The nearest checks against measurements follow, for r²SCAN+rVV10. The steepest slope of a uniform reversal's energy against its polarisation, in stress-free cells, against alloy films' coercive fields: 4.0 times as large on 9 values (mark 50%). This missed our marks. In clamped AlScN it's 6 times. Films switch by nuclei and moving walls. That slope's relative changes, against those of coercive fields: the changes are 39% off; 12 of 14 go the right way. This met our marks."], "members": [{"member": "B", "note": "No value, for a reason that its own record gives."}, {"member": "In", "r²SCAN+rVV10": 67.1, "r²SCAN": 60.7, "PBEsol": 66.3, "LDA": 71.3, "HSE06": 59.2}, {"member": "Ga", "r²SCAN+rVV10": 71.0, "r²SCAN": 66.2, "PBEsol": 69.7, "LDA": 73.8, "HSE06": 65.6}], "agreement": {"margin": 2.0, "all methods": {"on_each_member's_sign": {"agree": 2, "disagree": 0}, "on_each_pair's_order": {"agree": 1, "disagree": 0}}, "r²SCAN against r²SCAN+rVV10": {"on_each_member's_sign": {"agree": 2, "disagree": 0}, "on_each_pair's_order": {"agree": 1, "disagree": 0}, "mean_difference": -5.6, "mean_absolute_difference_as_percent_of_the_mean_size": 8.1, "mean_absolute_difference_in_changes_between_members_as_percent_of_their_mean_size": 41.0}, "PBEsol against r²SCAN+rVV10": {"on_each_member's_sign": {"agree": 2, "disagree": 0}, "on_each_pair's_order": {"agree": 1, "disagree": 0}, "mean_difference": -1.05, "mean_absolute_difference_as_percent_of_the_mean_size": 1.5, "mean_absolute_difference_in_changes_between_members_as_percent_of_their_mean_size": 12.8}, "LDA against r²SCAN+rVV10": {"on_each_member's_sign": {"agree": 2, "disagree": 0}, "on_each_pair's_order": {"agree": 1, "disagree": 0}, "mean_difference": 3.5, "mean_absolute_difference_as_percent_of_the_mean_size": 5.1, "mean_absolute_difference_in_changes_between_members_as_percent_of_their_mean_size": 35.9}, "HSE06 against r²SCAN+rVV10": {"on_each_member's_sign": {"agree": 2, "disagree": 0}, "on_each_pair's_order": {"agree": 1, "disagree": 0}, "mean_difference": -6.65, "mean_absolute_difference_as_percent_of_the_mean_size": 9.6, "mean_absolute_difference_in_changes_between_members_as_percent_of_their_mean_size": 64.1}}}, {"quantity": "the polarisation that reverses by the layered hexagonal structure, in μC/cm²", "methods_and_checks": ["DFT, from structures that the learned potential PET-MAD proposed. Each semilocal functional has its own relaxations, and any other method is a single point on those of r²SCAN+rVV10. The nearest checks against measurements follow, for r²SCAN+rVV10. The polarisation, against the remanent one of AlScN, AlBN, AlYN, AlGdN, GaScN and ZnMgO films: 7% off on 15 values (mark 10%); the changes are 37% off; 6 of 6 go the right way. This met our marks."], "members": [{"member": "B", "note": "No value, as the reversed state had 1 of its 24 columns turn back."}, {"member": "In", "r²SCAN+rVV10": 116.9, "r²SCAN": 116.7, "PBEsol": 116.5, "LDA": 118.4}, {"member": "Ga", "r²SCAN+rVV10": 120.6, "r²SCAN": 120.4, "PBEsol": 119.7, "LDA": 121.6}], "agreement": {"margin": 0.3, "all methods": {"on_each_member's_sign": {"agree": 2, "disagree": 0}, "on_each_pair's_order": {"agree": 1, "disagree": 0}}, "r²SCAN against r²SCAN+rVV10": {"on_each_member's_sign": {"agree": 2, "disagree": 0}, "on_each_pair's_order": {"agree": 1, "disagree": 0}, "mean_difference": -0.2, "mean_absolute_difference_as_percent_of_the_mean_size": 0.2, "mean_absolute_difference_in_changes_between_members_as_percent_of_their_mean_size": 0.0}, "PBEsol against r²SCAN+rVV10": {"on_each_member's_sign": {"agree": 2, "disagree": 0}, "on_each_pair's_order": {"agree": 1, "disagree": 0}, "mean_difference": -0.65, "mean_absolute_difference_as_percent_of_the_mean_size": 0.5, "mean_absolute_difference_in_changes_between_members_as_percent_of_their_mean_size": 13.5}, "LDA against r²SCAN+rVV10": {"on_each_member's_sign": {"agree": 2, "disagree": 0}, "on_each_pair's_order": {"agree": 1, "disagree": 0}, "mean_difference": 1.25, "mean_absolute_difference_as_percent_of_the_mean_size": 1.1, "mean_absolute_difference_in_changes_between_members_as_percent_of_their_mean_size": 13.5}}}]}